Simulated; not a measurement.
{"formula": "HgB2C8N8", "space_group": "P-3m1", "property": "relaxed structure and formation energy", "method": {"name": "r²SCAN+rVV10", "program": "dft", "known_error": "On layered crystals in our tests, it missed measured formation enthalpies by 0.08 eV per atom and volumes by 1.9% on average. Its competing phases and elements may have used any of our builds. Put on one zero, their energies agreed within 0.13 meV per atom in nine of ten, but about one magnetic run in fifty ended in another state."}, "notes": ["The values with spin–orbit coupling rest on a further run, with no atom moved. All the others leave it out.", "The hull is built from a list of measured and predicted phases of these elements, in the same method. Most of those were relaxed by a learned potential and then loosely by DFT, which in a few left the potential's cell as it was.", "A label such as C1 counts that element's sites, in the structure's order.", "Our list of phases has no other structure of this formula, so none was compared.", "The gap in r²SCAN+rVV10 is typically 20 to 30% too narrow, by our tests.", "With spin–orbit coupling a gap in r²SCAN+rVV10 is usually too narrow, so it needn't be nearer the real one than the gap without."], "structure": {"cell": {"a": 7.804, "c": 5.875}, "sites": [["Hg", "1a", 0, 0, 0], ["B", "2d", "1/3", "2/3", 0.385], ["C", "2d", "1/3", "2/3", 0.6541], ["C", "6i", 0.223, 0.777, 0.2947], ["N", "2d", "1/3", "2/3", 0.8503], ["N", "6i", 0.1421, 0.8579, 0.2343]], "relaxed_in": "r²SCAN+rVV10", "before_relaxation": {"source": "a calculated one from the Open Quantum Materials Database", "space_group": "P-3m1", "cell": {"a": 7.828, "c": 5.903}, "sites": [["Hg", "1a", 0, 0, 0], ["B", "2d", "1/3", "2/3", 0.3744], ["C", "2d", "1/3", "2/3", 0.6413], ["C", "6i", 0.2239, 0.7761, 0.2859], ["N", "2d", "1/3", "2/3", 0.839], ["N", "6i", 0.1418, 0.8582, 0.2302]]}}, "values": {"formation_energy_eV_per_atom": 0.368, "energy_above_hull_meV_per_atom": 680, "cohesive_energy_eV_per_atom": 5.6, "band_gap_eV": 5.03, "gap_is_direct": false, "least_direct_gap_eV": 5.06, "density_g_per_cm3": 2.31, "volume_Å3_per_atom": 16.31, "magnetic_order": "none", "formation_energy_with_spin_orbit_eV_per_atom": 0.371, "band_gap_with_spin_orbit_eV": 4.91, "least_direct_gap_with_spin_orbit_eV": 4.91, "dimensions_of_bonding": 2, "is_polar": false, "nearest_neighbours_Å": {"C–N": 1.15, "B–C": 1.58, "Hg–N": 2.36}, "neighbours": {"Hg": "6 N at 2.36 Å [HgN₆ octahedron]", "B": "4 C at 1.58 Å", "C1": "1 N at 1.15 Å and 1 B at 1.58 Å (N–C–B 180°)", "C2": "1 N at 1.15 Å and 1 B at 1.58 Å (N–C–B 178°)", "N1": "1 C at 1.15 Å", "N2": "1 C at 1.15 Å and 1 Hg at 2.36 Å (C–N–Hg 162°)"}, "lowest_mixture_of_other_formulas": [{"formula": "C", "share_of_atoms": 0.421}, {"formula": "N2", "space_group": "P4_2/mnm", "share_of_atoms": 0.316, "formation_energy_eV_per_atom": -0.047, "structure_is_from": "the Materials Project"}, {"formula": "BN", "space_group": "P6_3/mmc", "share_of_atoms": 0.21, "formation_energy_eV_per_atom": -1.409, "structure_is_from": "the Materials Project"}, {"formula": "Hg", "share_of_atoms": 0.053}], "energy_above_that_mixture_meV_per_atom": 680}, "notes_on_the_results": {"notes": ["DFT reaches this structure both by itself and after a learned potential has taken the relaxation's first steps. No distortion of lower symmetry was looked for, except any that an order of spins or orbitals brings, so the crystal may be unstable against one.", "The strongest bonds, judged by their lengths, form layers, and the shortest contact between those is C–N at 3.01 Å.", "The formation energy is relative to solid Hg, α-rhombohedral B, graphite and N₂ molecules.", "No moments survive from a start with parallel spins.", "The band gap is indirect, from M to Γ. The least direct gap lies at Γ."]}, "run_times": {"relaxation_and_ground_state": ["r²SCAN+rVV10 single point, 3 runs (19 atoms, 36 k-points): from 10 s to 12 s (spin-polarised) on 4 vCPUs, summing to 34 s.", "r²SCAN+rVV10 relaxation, 3 runs (19 atoms, 36 k-points): from 8 s (3 steps) to 30 s (8 steps) on 4 vCPUs, summing to 59 s.", "r²SCAN+rVV10 relaxation (19 atoms, 175 k-points, 2 steps): 8 s on 16 vCPUs (AMD EPYC).", "r²SCAN+rVV10 single point with band energies, 2 runs (19 atoms, 36 k-points): 13 s (bands at 21 k-points) and 15 s (bands at 52 k-points) on 4 vCPUs (Intel Xeon 6975P-C).", "r²SCAN+rVV10+SOC single point with band energies (19 atoms, 36 k-points, bands at 8 k-points): 15 s on 4 vCPUs (Intel Xeon 6975P-C).", "r²SCAN+rVV10+SOC single point with band energies (19 atoms, 36 k-points, with a search for the band edges over many further k-points): 12 s on 16 vCPUs (AMD EPYC).", "Together these used 14 vCPU-minutes."]}}